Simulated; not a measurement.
{"formula": "Hf3TiO8", "space_group": "I-42m", "property": "Raman spectrum", "method": {"name": "harmonic modes at Γ, from force constants, Born charges and Raman tensors by perturbation theory in r²SCAN, with Placzek's formula for a powder's areas at 532 nm and 300 K, off resonance", "program": "The DFT code, with our own scripts for the modes, their symmetries and their areas", "known_error": "In our tests on 40 insulators, half of 110 measured Raman lines were met within 1.4%, and nine in ten within 7%; the line of largest area was the one that is measured strongest in 8 of 10 crystals (whose spectra we took from memory), and no efficiency was set against a measured one."}, "notes": ["Strongest means of largest area. Widths aren't calculated, and a narrow line may stand taller.", "Wavevectors q are in the reciprocal axes of the conventional cell.", "The values leave out spin–orbit coupling.", "The remaining notes are on the crystal's structure and ground state.", "In a wide-gap oxide of Ti, V, Nb, Ta, Mo or W, the gap in r²SCAN is typically 0 to 15% below the measured edge of absorption, by our tests."], "caution": "Some of these results are doubtful; see the notes after them.", "structure": {"cell": {"a": 5.012, "c": 10.408}, "sites": [["Hf", "2a", 0, 0, 0], ["Hf", "4d", 0, 0.5, 0.25], ["Ti", "2b", 0, 0, 0.5], ["O", "8i", 0.208, 0.208, 0.1572], ["O", "8i", 0.2238, 0.2238, 0.4084]], "relaxed_in": "r²SCAN", "starting_structure": "an ordered model of a disordered alloy, made by putting other elements into a structure from the Materials Project or the Crystallography Open Database and relaxing it with the learned potential PET-OMat"}, "values": {"lines_allowed_by_symmetry": 22, "strongest_line_cm-1": 318, "strongest_line_percent_of_area": 25, "strongest_line_efficiency_1e-9_per_cm_per_sr": 270, "total_efficiency_1e-9_per_cm_per_sr": 1100, "lines": [{"frequency_cm-1": 64, "symmetry": "B1", "area_percent_of_strongest": 77, "kinetic_energy_and_motion": "Hf 86%"}, {"frequency_cm-1": 81, "symmetry": "E", "area_percent_of_strongest": 7, "kinetic_energy_and_motion": "O 54%, Hf 46%"}, {"frequency_cm-1": 141, "symmetry": "E", "area_percent_of_strongest": 1, "kinetic_energy_and_motion": "Hf 50%, O 38%"}, {"frequency_cm-1": 145, "symmetry": "B2", "area_percent_of_strongest": "<1", "kinetic_energy_and_motion": "Ti 41%, O 31%, Hf 27%"}, {"frequency_cm-1": 183, "symmetry": "E", "area_percent_of_strongest": "<1", "kinetic_energy_and_motion": "Hf 92%"}, {"frequency_cm-1": 203, "symmetry": "B2", "area_percent_of_strongest": 10, "kinetic_energy_and_motion": "Hf 62%, O 36%"}, {"frequency_cm-1": 240, "symmetry": "E", "area_percent_of_strongest": 9, "kinetic_energy_and_motion": "Ti 44%, O 34%, Hf 23%"}, {"frequency_cm-1": 253, "symmetry": "B2", "area_percent_of_strongest": 4, "kinetic_energy_and_motion": "O 58%, Hf 31%"}, {"frequency_cm-1": 293, "symmetry": "A1", "area_percent_of_strongest": 43, "kinetic_energy_and_motion": "O 100%"}, {"frequency_cm-1": 313, "symmetry": "B1", "area_percent_of_strongest": 24, "kinetic_energy_and_motion": "O 87%"}, {"frequency_cm-1": 318, "symmetry": "A1", "area_percent_of_strongest": 100, "kinetic_energy_and_motion": "O 100%"}, {"frequency_cm-1": 392, "symmetry": "E", "area_percent_of_strongest": "<1", "kinetic_energy_and_motion": "O 96%"}, {"frequency_cm-1": 429, "symmetry": "E", "area_percent_of_strongest": 8, "kinetic_energy_and_motion": "O 89%"}, {"frequency_cm-1": 467, "symmetry": "B2", "area_percent_of_strongest": 2, "kinetic_energy_and_motion": "O 74%, Ti 25%"}, {"frequency_cm-1": 500, "symmetry": "E", "area_percent_of_strongest": 14, "kinetic_energy_and_motion": "O 96%"}, {"frequency_cm-1": 538, "symmetry": "E", "area_percent_of_strongest": 6, "kinetic_energy_and_motion": "O 78%, Ti 19%"}, {"frequency_cm-1": 545, "symmetry": "B2", "area_percent_of_strongest": 3, "kinetic_energy_and_motion": "O 99%"}, {"frequency_cm-1": 624, "symmetry": "B1", "area_percent_of_strongest": 1, "kinetic_energy_and_motion": "O 99%"}, {"frequency_cm-1": 661, "symmetry": "A1", "area_percent_of_strongest": "<1", "kinetic_energy_and_motion": "O 100%"}, {"frequency_cm-1": 689, "symmetry": "B2", "area_percent_of_strongest": 3, "kinetic_energy_and_motion": "O 85%; stretches Ti–O"}, {"frequency_cm-1": 704, "symmetry": "E", "area_percent_of_strongest": 18, "kinetic_energy_and_motion": "O 90%; stretches Ti–O"}, {"frequency_cm-1": 755, "symmetry": "A1", "area_percent_of_strongest": 69, "kinetic_energy_and_motion": "O 100%; stretches Ti–O"}], "optical_modes_by_where_symmetry_allows_them": {"Raman": "4A1 + 3B1", "Raman and infrared": "6B2 + 9E", "neither Raman nor infrared": "2A2"}, "mean_electronic_permittivity": 5.0}, "ground_state": {"method": "r²SCAN", "program": "dft", "energy_above_hull_meV_per_atom": 35, "magnetic_order": "none"}, "notes_on_the_results": {"notes": ["Polar modes are given at their transverse frequencies, with only the Raman area that is scattered within about 15 cm⁻¹ of those. Their longitudinal and oblique waves scatter at other frequencies, up to 792 cm⁻¹, and are left out of the lines, the total and the shares.", "Its harmonic spectrum, by frozen waves, has a mode of 23i cm⁻¹ at q = (1/2, 0, 0), so the crystal may distort at 0 K, and all of this is for the undistorted structure."]}, "run_times": {"this_property": ["r²SCAN DFPT Γ-point phonons, permittivity and Born charges with their ground state (12 atoms, 75 k-points, 75-point k-mesh for the density and further k-points of its own for the field's response): 20 s on 16 vCPUs (AMD EPYC).", "r²SCAN DFPT Γ-point phonons with their ground state (12 atoms, 288 k-points): 49 s on 16 vCPUs (AMD EPYC).", "r²SCAN DFPT Raman tensors and χ⁽²⁾ with their ground state (12 atoms, 3×3×3 k-mesh, 4×4×4 k-mesh for the density and further k-points of its own for the field's response): 27 s on 16 vCPUs (AMD EPYC).", "Together these used 26 vCPU-minutes."]}}